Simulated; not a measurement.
{"formula": "Ba3Cr2O8", "space_group": "R-3m", "property": "the electronic and static permittivities, Born charges and optical vibrations at Γ", "method": {"name": "the dielectric response, starting from the crystal as relaxed in r²SCAN+D3", "program": "our DFT code", "run_in": "PBEsol+U", "as_run": ["Perturbation theory here doesn't take r²SCAN+D3 with spin, so the crystal was relaxed again in PBEsol+U, with a U of 2.8 eV on Cr. Its cell is then 1.6% smaller, and its gap on the k-mesh is 0.34 eV."], "in_general": "Perturbation theory gives the electronic permittivity and Born charges, without dispersion corrections. Where it can't take the ground state's functional, the crystal is relaxed in another. Harmonic vibrations give the ions' part. Against measurements, r²SCAN's electronic permittivity was typically 5% off (HSE06's 2%), at worst 31% high or 66% low, and the top frequency 3%. Across 120 crystals, r²SCAN's static permittivity was typically 4% off below 20, and 21% above. Our DFT code gives the electrons' response and force constants. A repeat uses VASP. Our own scripts take slopes where VASP gives only forces or Berry phases, impose symmetry and sum rules, find the modes, and apply Gonze and Lee's formulas.", "caveats": ["In our tests on other crystals, without a U, PBEsol's electronic permittivity was typically 10% above measurement, and more at narrow gaps."]}, "notes": ["Our DFT code calculated the response to a field and the vibrations at Γ by perturbation theory in PBEsol+U, for the relaxed crystal, in its magnetic order and averaged over that order's domains."], "caution": "Some of these results are doubtful; see the notes after them.", "structure": {"cell": {"a": 5.719, "c": 21.338}, "sites": [["Ba", "3a", 0, 0, 0], ["Ba", "6c", 0, 0, 0.2058], ["Cr", "6c", 0, 0, 0.4069], ["O", "6c", 0, 0, 0.3282], ["O", "18h", 0.1612, 0.8388, 0.5656]], "relaxed_in": "r²SCAN+D3", "starting_structure": "a measured one from the Crystallography Open Database"}, "values": {"electronic_permittivity": 4.99, "static_permittivity": null, "refractive_index": 2.234, "birefringence": 0.166, "lowest_optical_vibration_at_Γ_in_cm⁻¹": -28, "highest_vibration_at_Γ_without_the_longitudinal_shift_in_cm⁻¹": 839, "highest_vibration_at_Γ_with_the_longitudinal_shift_in_cm⁻¹": 895}, "notes_on_the_results": {"notes": ["Perturbation theory here doesn't take r²SCAN+D3 with spin, so the crystal was relaxed again in PBEsol+U, with a U of 2.8 eV on Cr. Its cell is then 1.6% smaller, and its gap on the k-mesh is 0.34 eV. In our tests on other crystals, without a U, PBEsol's electronic permittivity was typically 10% above measurement, and more at narrow gaps.", "Electronic permittivity ε∞, with the ions held: 5.24 in the plane of a and b and 4.50 along c, with a mean of 4.99. Well below the gap and above the vibrations, the mean gives a refractive index of 2.234, and the birefringence is 0.166, with the lower index for a field along c.", "Born charges in e, as means over directions: Ba1 +2.78 (principal values +2.34, +2.99 and +2.99), Ba2 +3.16 (principal values +2.91, +2.91 and +3.68), Cr +3.59, O1 −1.96 (principal values −3.46, −1.21 and −1.21), O2 −2.06 (principal values −3.44, −1.45 and −1.30).", "The static permittivity is too unsure to count as a result. A vibration at Γ is imaginary, at 28i cm⁻¹, so in PBEsol+U the crystal would distort, unless zero-point motion or heat holds it. The ions' response holds only at a minimum. Moving the atoms along the vibration at 28i cm⁻¹ would lower the space group to Cm or C2, or further, depending on how its components are combined. From the electrons and the real vibrations alone, the static permittivity would be 17.4 in the plane of a and b and 12.5 along c, with a mean of 15.8.", "Optical vibrations at Γ, without the longitudinal shift, run from 28i to 839 cm⁻¹, and number 36. The lowest one's kinetic energy is 54% Ba and 44% O, and the highest one's 93% O. With the field that a long polar wave brings, the highest frequency in any direction is 895 cm⁻¹, and that vibration's kinetic energy is 74% O and 25% Cr.", "By site, the lowest vibration's kinetic energy is 50% Ba1 and 41% O1."], "on_the_method": {"caveats": ["The static permittivity is too unsure to count as a result. A vibration at Γ is imaginary, at 28i cm⁻¹, so in PBEsol+U the crystal would distort, unless zero-point motion or heat holds it."]}}, "run_times": {"this_calculation": ["Our DFT code, PBEsol+U single point, 2 runs (26 atoms, 30 k-points, spin-polarised): 34 to 35 s each on 4 vCPUs (AMD EPYC).", "Our DFT code, PBEsol+U single point (26 atoms, 120 k-points, spin-polarised): 55 s on 16 vCPUs (AMD EPYC).", "Our DFT code, PBEsol+U search for the lowest filling of the orbitals (26 atoms, 9 k-points, spin-polarised, light settings): 1.8 min on 4 vCPUs (AMD EPYC).", "Our DFT code, PBEsol+U relaxation, 2 runs (26 atoms, spin-polarised): 84 s (120 k-points, 2 steps) and 3.5 min (50 k-points, 11 steps) on 16 vCPUs (AMD EPYC).", "Our DFT code, PBEsol+U single point with band energies, 2 runs (26 atoms, 120 k-points, spin-polarised): 24 s (bands at 20 k-points) and 38 s (bands at 102 k-points) on 16 vCPUs (AMD EPYC).", "Our DFT code, PBEsol+U DFPT Γ-point phonons, permittivity and Born charges with their ground state (26 atoms, 120 k-points, 320-point k-mesh for the field's response in a reduced basis, spin-polarised): 84 min on 32 vCPUs (AMD EPYC).", "Together these used 47 vCPU-hours."]}}